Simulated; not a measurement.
{"formula": "BaHfSi3O9", "space_group": "P-6c2", "property": "barrier to an ion's migration", "of": {"ion": "Ba", "charge": 2, "mechanism": "interstitial", "path": "the easiest that leads in all three directions"}, "method": {"name": "r²SCAN in a supercell, on paths from nudged elastic bands in the learned potential PET-MAD", "program": "The DFT code, with UPET 0.3.1 and ASE 3.30 for the paths", "known_error": "For insulators' own interstitials we have compared only four barriers with measurements, and plain r²SCAN was 0.2 to 0.4 eV too low for F in three fluorites, and 0.06 for Ag in AgBr; the highest of those barriers is about 1.0 eV."}, "notes": ["The barrier is the least energy, above the lowest form of one isolated interstitial, at which the hops that were found join into one network in three directions. The energy to make the interstitial, its binding to other defects, and zero-point motion are left out.", "The supercell has 84 atoms and repeats every 10.0 Å, with the crystal's lattice held. The interstitial is made by adding Ba²⁺, against a uniform background charge, so no polaron goes with it.", "The potential's own figures and the hops' lengths come from structures that the learned potential PET-MAD relaxed and DFT didn't. The potential was trained on r²SCAN, and has no notion of charge.", "Within one search, any second potential only recalculates the energies, with no atom moved, and its figures aren't given here.", "The search follows a limited number of forms and hops, and can miss a lower path.", "Fixed settings of the search for hops, unless a run says otherwise: BFGS relaxes the defect's forms to 0.015 eV/Å or for 150 steps, whichever comes first. Each hop is first relaxed halfway along, in up to 5 of the roomiest ways past the atoms in between. Only hops that may bear on a barrier, and a few more, get a band, by one of those ways. Another way gets one only if its middle lies below that band's top, so a lower way can be missed. A band starts with 5 to 9 images between its ends, and has springs of 1 eV/Å² and the improved tangent. FIRE moves it to 0.3 eV/Å or for 25 steps, and then, with its top image climbing and looser limits for the others, to 0.04 eV/Å or for 80 steps. A band that passes a resting place is split there. A top image that hasn't settled is then moved on its own, by BFGS. A hop is given up if its ends relax to other places, if over 0.12 eV/Å is left on its top image, or if an atom jumps over 2.2 Å between images. In a larger cell BFGS relaxes each form and saddle to 0.01 eV/Å or for 110 steps, with a saddle kept from moving along its unstable mode, or along its band if none is found. It counts as lost there if its fastest atom's distance to one of its 4 nearest neighbours changes by over 0.3 Å. Any band still running 120 minutes into the search is stopped, and so is any relaxation at 180 minutes.", "Fixed settings of the denser bands in PET-MAD: up to 12 hops that still have no saddle, and may decide the easiest path or the barrier that was asked for, get such bands from two starts, and keep the lower. Those have 7 to 35 images between their ends, whatever number the run has set, and springs of 5 eV/Å². FIRE moves them whole for up to 250 steps, and only then do their top images climb, by BFGS. They are given up 220 minutes into the search, and in this potential the search's other two limits on time are 180 minutes longer than usual.", "Fixed settings of DFT's correction of a hop: it takes up to 10 quasi-Newton steps, which start from the potential's force constants and move no atom over 0.2 Å. They end once the next is predicted to change the energy by under 0.02 eV, or 0.06 after the last that is allowed, and that change is added. A saddle whose first forces reach 0.15 eV/Å (rms) is also tested by a step off it, if any step is left.", "The values leave out spin–orbit coupling.", "The remaining notes are on the crystal's structure and ground state.", "The gap in r²SCAN is typically 20 to 30% too narrow, by our tests."], "structure": {"cell": {"a": 6.772, "c": 10.021}, "sites": [["Ba", "2a", 0, 0, 0], ["Hf", "2c", "1/3", "2/3", 0], ["Si", "6k", 0.4443, 0.0529, 0.25], ["O", "6k", 0.4202, 0.2827, 0.25], ["O", "12l", 0.0869, 0.4081, 0.1165]], "relaxed_in": "r²SCAN", "starting_structure": "a calculated one from the Materials Project"}, "values": {"barrier_in_all_three_directions_eV": 3.6, "hops_calculated_in_DFT": [{"between": "form A and form B", "atoms_move_by_Å": [3.91, 2.45], "saddle_above_the_lowest_form_eV": 3.6}], "neighbours_of_the_ion_that_moves_farthest": {"at_the_limiting_saddle": "6 O at 2.47 to 2.87 Å, 1 more O at 3.02 Å and 4 Si at 3.08 to 3.55 Å", "nearest_other_atom_there": "Ba at 3.24 Å", "nearest_O_there_had_they_not_moved": "2.03 to 3.07 Å"}, "by_the_learned_potential_alone": {"barrier_in_all_three_directions_without_size_correction_eV": null, "energies_along_the_limiting_hop_without_size_correction_eV": [0.0, 0.16, 0.56, 1.39, 2.47, 3.17, 3.4, 2.92, 2.21], "limiting_hop_bows_by_Å": 0.2}}, "ground_state": {"method": "r²SCAN", "program": "dft", "energy_above_hull_meV_per_atom": 0, "magnetic_order": "none"}, "notes_on_the_results": {"notes": ["As the potential relaxes it in this supercell, without DFT, the interstitial can rest in several forms. Form A is at (0.67, 0.33, 0.00), with 12 O at 2.75 to 3.02 Å and 6 Si at 3.16 Å. Form B, which is 2.21 eV higher, is at (0.00, 0.00, 0.25), with 9 O at 2.63 to 2.83 Å, 3 Si at 2.98 Å and 2 Ba at 3.23 Å.", "For the interstitial, DFT's energy is that of a structure which the potential relaxed and DFT didn't, since DFT's forces on it were already small.", "The barrier isn't corrected for the strain between the defect and its periodic copies, which is often worth 0.1 eV. The potential's correction, from a cell of 252 atoms (15.4 Å), wasn't applied, since its energies shift there against each other by up to 0.43 eV, which is more than strain would explain, so the cell's size may matter more than usual. The potential's own barrier is about the same in both cells, at 3.40 and 3.41 eV. By a sum over point charges, the charge's interaction with its copies makes the barrier too high by about 0.5 eV divided by the static permittivity, which wasn't calculated.", "On the potential's interstitial and saddle, r²SCAN found forces of 0.09 eV/Å (rms). Relaxing the saddle in r²SCAN moved atoms by up to 0.08 Å. That took 1 step for the saddle.", "Of 5 candidate hops, the potential has a finished band for 4. The search dropped 1 of the 5 beforehand, for lying over about 5 eV halfway or for sliding to another resting place. With no correction for the cell's size, it has the limiting hop's top at 3.40 eV. The lowest hops that this calculation left to the potential are one from form B to form B, in which 2 atoms move together, by 2.45 and 2.45 Å, with its top at 2.39 eV; one from form A to form A, in which 2 atoms move together, by 3.91 and 3.91 Å, at 2.82 eV.", "The easiest path, which crosses the crystal along c, takes 2.71 eV, by a calculation that rests partly on structures which only the potential relaxed.", "The potential's own barrier has no value, since the interstitial's forms shift against each other by 0.42 eV between supercells of 84 and 252 atoms. Taken as they stand, its energies give 3.40 eV in this supercell. The potential's own barrier is rough, as any over 3 eV is, since a potential learns few cells that are so squeezed."]}, "run_times": {"this_property": ["The learned potential PET-MAD, relaxations and nudged elastic bands for an interstitial's hops, then single points of the smaller cell in PET-OMat (85 atoms, at least 4 paths, minima and saddles relaxed again with 253 atoms): 14 min on 16 vCPUs (Intel Xeon).", "The learned potential PET-MAD, finite-difference Hessian to precondition DFT's steps, 2 runs (85 atoms): 1.7 min each on 4 vCPUs (AMD EPYC).", "r²SCAN single point, 3 runs (85 atoms, 1 k-point, charged cell): 25 to 28 s each on 4 vCPUs (AMD EPYC), summing to 81 s.", "Together these used 4.1 vCPU-hours."]}}